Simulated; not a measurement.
{"formula": "Ho3Rh9Sn3Si2", "space_group": "P-62m", "property": "phonon-limited electrical resistivity", "method": {"name": "Harmonic phonons and their coupling to the electrons by linear response in r²SCAN, without spin–orbit coupling, and then the Boltzmann equation, whose result our own script scales to the converged plasma energy", "program": "our DFT code", "known_error": "In our tests it gave 0.35 to 1.6 times the measured resistivities of 37 compounds, and typically 0.85 times, but no crystal in those tests has 4f moments."}, "notes": ["The mesh of phonons stands for a supercell 14 Å wide. The electrons' smearing of 0.4 eV, with which the phonons were calculated, can hide a weak charge-density wave. For the sums over the Fermi surface, the phonons and their coupling were interpolated onto a much denser mesh.", "The resistivity that is given without an axis is the inverse of the conductivity's mean over directions, the mean free path is a mean too, and the plasma energy a root mean square.", "The 4f moments of Ho, which would scatter the carriers too, are left out.", "In our tests on 20 superconductors, λ in r²SCAN was typically 1.5 times the value inferred from experiment.", "The remaining notes are on the crystal's structure and ground state.", "Ho is calculated as trivalent, with its 4f electrons held in the core, so their moment and levels are left out. Its PAW file is pslibrary's, regenerated with an added f projector that was set by agreement with VASP.", "The ground state's values with spin–orbit coupling are our DFT code's without it, plus the changes that VASP finds in r²SCAN, since our DFT code can't add it with our PAW files that hold 4f electrons in the core."], "structure": {"cell": {"a": 9.721, "c": 3.476}, "sites": [["Ho", "3f", 0.3991, 0, 0], ["Rh", "3g", 0.1651, 0, 0.5], ["Rh", "6k", 0.1843, 0.7015, 0.5], ["Sn", "3f", 0.7598, 0, 0], ["Si", "2c", "1/3", "2/3", 0]], "relaxed_in": "r²SCAN", "starting_structure": "a calculated one from the Materials Project"}, "values": {"resistivity_300K_microohm_cm": 36, "resistivity_by_axis_300K_microohm_cm": {"a": 92, "c": 16}, "resistivity_rise_300K_percent_per_K": 0.35, "resistivity_77K_microohm_cm": 7.1, "resistivity_of_8nm_wire_along_best_of_three_axes_300K_microohm_cm": 27, "current_weighted_mean_free_path_300K_nm": 17, "drude_lifetime_300K_fs": 24, "electronic_thermal_conductivity_by_wiedemann_franz_300K_W_per_m_K": 20, "plasma_energy_eV": 2.4, "plasma_energy_by_axis_eV": {"a": 1.3, "c": 3.7}, "root_mean_square_fermi_speed_1e6_m_per_s": 0.45, "states_of_both_spins_at_fermi_level_per_eV_per_atom": 0.18, "electron_phonon_coupling_lambda": 0.2, "transport_electron_phonon_coupling": 0.23, "phonon_energy_below_which_half_of_the_transport_coupling_lies_meV": 10, "phonon_energy_below_which_half_of_the_resistivity_at_77K_lies_meV": 9.1}, "ground_state": {"method": "r²SCAN", "program": "our DFT code", "energy_above_hull_meV_per_atom": 0, "magnetic_order_without_4f_moments": "none"}, "notes_on_the_results": {"notes": ["In μΩ cm, the resistivity is 1207 times the transport coupling, λ_tr, over the square of the plasma energy in eV, times 0.97 for how fully 300 K excites the phonons, and times 0.76 for the rest: the current favours the states that scatter least, and the bands change within kT of the Fermi level. The rise with temperature and the value at 77 K are by Ziman's formula, which at 77 K lay 10 to 80% above the full Boltzmann equation in our tests.", "The wire is a square one along c, the best of three directions at right angles, whose walls scatter every electron diffusely. Wires in other directions may differ: in our two tests on cubic metals, they gave up to 7% more in NiAl, and about twice as much in ReO₃.", "The mean free path isn't scaled to the converged plasma energy, and its convergence with the mesh for the Fermi surface wasn't checked. With an eighth of the points on the mesh for the Fermi surface, the resistivity comes out 7% higher, and changes by up to 7% along single directions, and the wire's differs by 6%. That is usually mostly the coarser mesh's own error, and no error bar. The full mesh's density of states is within 3% of the converged one. The phonons' own mesh wasn't refined."]}, "run_times": {"this_property": ["Our DFT code, r²SCAN single point, 2 runs (17 atoms): 24 s (63 k-points) and 69 s (350 k-points) on 4 vCPUs (Intel Xeon).", "Our DFT code, r²SCAN relaxation (17 atoms, 176 k-points, 2 steps): 26 s on 16 vCPUs (Intel Xeon).", "Our DFT code, r²SCAN DFPT electron–phonon coupling with its ground state, Boltzmann resistivity and Eliashberg equations (17 atoms, 128 k-points, 16-point q-mesh, 3,456-point fine k- and q-mesh): 56 min on 60 vCPUs (Intel Xeon).", "Together these used 56 vCPU-hours."]}}